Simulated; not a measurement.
{"formula": "Mo2(PO4)3", "space_group": "P-1", "property": "band gap and magnetic moments under pressure", "method": {"name": "r²SCAN+U (U = 2.7 eV on Mo), from cells of slightly less and more volume with the shape and atoms relaxed, at 0 K", "program": "dft", "known_error": "In our tests of r²SCAN on nine mostly stiff crystals without moments, the gap's dE/d ln V was on average 1.0 eV from the measured one and its dE/dP 7 meV per GPa, though a soft crystal's error per GPa can be many times that, and those tests say nothing of a magnet's slopes."}, "notes": ["The remaining notes are on the crystal's structure and ground state.", "The gap in r²SCAN+U may be too narrow, but a U on Mo or W can also open a gap in a crystal that is really a metal.", "r²SCAN+U can choose the wrong magnetic order, or give one to a crystal that really has none."], "caution": "Some of these results are doubtful; see the notes after them.", "structure": {"cell": {"a": 8.53, "b": 8.566, "c": 8.849, "alpha": 61.55, "beta": 61.86, "gamma": 60.67}, "sites": [["Mo", "2i", 0.1365, 0.1418, 0.0763], ["Mo", "2i", 0.361, 0.3588, 0.431], ["P", "2i", 0.0346, 0.7492, 0.2507], ["P", "2i", 0.2453, 0.539, 0.7455], ["P", "2i", 0.471, 0.0255, 0.2499], ["O", "2i", 0.0001, 0.1905, 0.9314], ["O", "2i", 0.0813, 0.9071, 0.2379], ["O", "2i", 0.0972, 0.7311, 0.7657], ["O", "2i", 0.1511, 0.2546, 0.5982], ["O", "2i", 0.1893, 0.3806, 0.9137], ["O", "2i", 0.1935, 0.5623, 0.2667], ["O", "2i", 0.248, 0.5297, 0.5759], ["O", "2i", 0.2847, 0.0965, 0.2055], ["O", "2i", 0.3671, 0.9913, 0.925], ["O", "2i", 0.4368, 0.5284, 0.7296], ["O", "2i", 0.462, 0.1771, 0.2999], ["O", "2i", 0.476, 0.8401, 0.401]], "relaxed_in": "r²SCAN+U (U = 2.7 eV on Mo)", "starting_structure": "a calculated one from the Alexandria database"}, "values": {"gap_slope_with_pressure_meV_per_GPa": null, "gap_slope_with_log_volume_eV": null, "least_direct_gap_slope_with_log_volume_eV": null, "log_moment_slope_with_log_volume": 0.01, "hydrostatic_bulk_modulus_GPa": 57.6}, "ground_state": {"method": "r²SCAN+U", "program": "dft", "energy_above_hull_meV_per_atom": 14, "band_gap_eV": 1.46, "magnetic_order": "antiferromagnetic"}, "notes_on_the_results": {"notes": ["With 2% less and more volume (steps of 0.02 in ln V), and the shape and atoms relaxed, in the same magnetic order, the pressure changes by +1.14 and −1.16 GPa, which is a bulk modulus of 57.6 GPa. Each 1% of volume changes a by 0.26%, b by 0.30% and c by 0.40%, and the angles too.", "The r²SCAN+U gap changes by +6 meV when squeezed and by −20 meV when stretched. Those make no single slope. The squeezed side alone gives a dE/d ln V of −0.31 eV and the stretched side −1.00, and neither counts as a result.", "The least direct gap changes by 0 meV when squeezed and by −16 meV when stretched. Those make no single slope. The squeezed side alone gives a dE/d ln V of −0.01 eV and the stretched side −0.80, and neither counts as a result.", "The integral of the spin density's size, which is 0.19 μB per atom, changes by 0.00% when squeezed and by +0.06% when stretched, so d ln m/d ln V is 0.01.", "The remaining notes are on the crystal's structure and ground state.", "Another structure of this formula, one from the Materials Project in space group P2_1/c, lies 14 meV per atom below the crystal."]}, "run_times": {"this_property": ["r²SCAN+U relaxation in a fixed cell, 9 runs (34 atoms, 108 k-points, spin-polarised): from 5.5 min (9 steps) to 10 min (10 steps) on 16 vCPUs, summing to 65 min.", "r²SCAN+U single point with band energies, 3 runs (34 atoms, 108 k-points, bands at 53 k-points, spin-polarised): 72 to 81 s each on 16 vCPUs (AMD EPYC), summing to 3.8 min.", "Together these used 18 vCPU-hours."]}}